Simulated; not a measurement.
{"formula": "Na3NdSm2S6", "space_group": "C2/m", "property": "Bader charges", "method": {"name": "r²SCAN, with Bader's analysis of the density", "program": "our DFT code", "known_error": "In our tests on ten compounds of lanthanides with 4f in the core, our DFT code's charge on the lanthanide was 0.03 to 0.08 e higher than VASP's, and no other element's differed by more."}, "notes": ["A Bader charge is not an oxidation state: in a salt it's usually smaller, and in an alloy it also counts how the atoms share the space.", "Our own script averages the atoms' charges, and gives any maximum of the density on a bond between two like atoms of a non-metal or metalloid to those atoms.", "The remaining notes are on the crystal's structure and ground state.", "Nd and Sm are calculated as trivalent, with their 4f electrons held in the core, so those moments and levels are left out. Their PAW files are pslibrary's, regenerated with an added f projector that was set by agreement with VASP.", "Sm's empty 4f level may really lie below the conduction band, and narrow the gap.", "The gap in r²SCAN is usually too narrow, unless a real 4f level lies inside it."], "values": {"mean_charges_e": {"Na": 0.87, "Nd": 1.96, "Sm": 1.95, "S": -1.41}, "mean_basin_volumes_Å3": {"Na": 9.5, "Nd": 18.9, "Sm": 17.7, "S": 34.1}}, "structure": {"cell": {"a": 7.073, "b": 12.25, "c": 7.046, "beta": 109.55}, "sites": [["Na", "2a", 0, 0, 0], ["Na", "4g", 0, 0.3333, 0], ["Nd", "2d", 0, 0.5, 0.5], ["Sm", "4h", 0, 0.1667, 0.5], ["S", "4i", 0.2412, 0, 0.7339], ["S", "8j", 0.2462, 0.3316, 0.7334]], "relaxed_in": "r²SCAN", "starting_structure": "a calculated one from the Alexandria database"}, "ground_state": {"method": "r²SCAN", "program": "our DFT code", "energy_above_hull_meV_per_atom": 1, "magnetic_order_without_4f_moments": "none"}, "run_times": {"this_property": ["Our DFT code, r²SCAN single point with Bader charges (12 atoms, 135 k-points): 35 s on 4 vCPUs (Intel Xeon)."]}}